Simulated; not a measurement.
{"formula": "NbRuPd", "space_group": "C2/m", "property": "relaxed structure and formation energy", "method": {"name": "r²SCAN", "program": "dft", "known_error": "On alloys and other crystals with few anions or none in our tests, it missed measured formation enthalpies by 0.05 eV per atom and volumes by 1.5% on average. Its competing phases and elements may have used any of our builds. Put on one zero, their energies agreed within 0.13 meV per atom in nine of ten, but about one magnetic run in fifty ended in another state."}, "notes": ["A learned potential took the relaxation's first steps, and DFT finished it. No distortion of lower symmetry was looked for, except any that an order of spins or orbitals brings, so the crystal may be unstable against one.", "The hull is built from a list of measured and predicted phases of these elements, in the same method. Most of those were relaxed by a learned potential and then loosely by DFT, which in a few left the potential's cell as it was.", "In our tests the cohesive energies of 22 transition metals missed by 0.4 eV per atom on average, and a compound carries its elements' errors in proportion.", "The states at the Fermi level are averaged over about 0.1 eV.", "A label such as Pd1 counts that element's sites, in the structure's order.", "The formation energy is relative to bcc Nb, hcp Ru and fcc Pd (ferromagnetic in r²SCAN, unlike the real metal; the moments lower that metal by about 10 meV per Pd atom).", "Our list of phases has no other structure of this formula, so none was compared."], "structure": {"cell": {"a": 8.529, "b": 4.132, "c": 5.346, "beta": 101.7}, "sites": [["Nb", "4i", 0.3409, 0, 0.1988], ["Ru", "4i", 0.3258, 0, 0.7007], ["Pd", "2a", 0, 0, 0], ["Pd", "2c", 0, 0, 0.5]], "relaxed_in": "r²SCAN", "before_relaxation": {"source": "a calculated one from the Alexandria database", "space_group": "C2/m", "cell": {"a": 8.624, "b": 4.155, "c": 5.403, "beta": 102.25}, "sites": [["Nb", "4i", 0.3405, 0, 0.1982], ["Ru", "4i", 0.3265, 0, 0.6989], ["Pd", "2a", 0, 0, 0], ["Pd", "2c", 0, 0, 0.5]]}}, "values": {"formation_energy_eV_per_atom": -0.284, "energy_above_hull_meV_per_atom": 77, "cohesive_energy_eV_per_atom": 5.89, "band_gap_eV": 0.0, "states_at_fermi_level_per_eV_per_atom": 0.52, "unenhanced_sommerfeld_coefficient_mJ_per_K2_per_mol_of_atoms": 1.23, "density_g_per_cm3": 10.81, "volume_Å3_per_atom": 15.38, "magnetic_order": "none", "dimensions_of_bonding": 3, "is_polar": false, "nearest_neighbours_Å": {"Nb–Ru": 2.62, "Pd–Pd": 2.67}, "neighbours": {"Nb": "5 Ru at 2.62 to 2.78 Å, 5 Pd (4 at 2.80 and 1 at 2.89 Å) and 2 Nb at 3.14 Å", "Ru": "5 Nb at 2.62 to 2.78 Å, 5 Pd (1 at 2.77, 2 at 2.84 and 2 at 2.88 Å) and 2 Ru at 3.07 Å", "Pd1": "2 Pd at 2.67 Å, 6 Nb (4 at 2.80 and 2 at 2.89 Å) and 4 Ru at 2.84 Å [cuboctahedron]", "Pd2": "2 Pd at 2.67 Å, 6 Ru (2 at 2.77 and 4 at 2.88 Å) and 4 Nb at 2.80 Å [cuboctahedron]"}, "lowest_mixture_of_other_formulas": [{"formula": "Nb3Ru5", "space_group": "Pbam", "share_of_atoms": 0.533, "formation_energy_eV_per_atom": -0.292, "structure_is_from": "our own calculations"}, {"formula": "NbPd3", "space_group": "Pmmn", "share_of_atoms": 0.267, "formation_energy_eV_per_atom": -0.442, "structure_is_from": "the Materials Project"}, {"formula": "NbPd2", "space_group": "Immm", "share_of_atoms": 0.2, "formation_energy_eV_per_atom": -0.436, "structure_is_from": "the Materials Project"}], "energy_above_that_mixture_meV_per_atom": 77}, "notes_on_the_results": {"notes": ["No lower state came from starting with parallel or opposed spins."]}, "run_times": {"relaxation_and_ground_state": ["The learned potential PET-MAD, first guess at the structure, which DFT may not use (6 atoms): 12 s on 4 vCPUs (AMD EPYC).", "r²SCAN single point, 7 runs (6 atoms): from 15 s (120 k-points, spin-polarised) to 69 s (972 k-points) on 4 vCPUs (Intel Xeon), summing to 3.1 min.", "r²SCAN single point, 4 runs (12 atoms, 192 k-points, spin-polarised, light settings): 13 to 25 s each on 16 vCPUs (Intel Xeon), summing to 71 s.", "r²SCAN relaxation, 2 runs (6 atoms): 15 s (480 k-points, 7 steps) and 21 s (972 k-points, 5 steps) on 16 vCPUs (Intel Xeon).", "r²SCAN single point with band energies (6 atoms, 480 k-points, bands at 614 k-points): 12 s on 16 vCPUs (Intel Xeon).", "Together these used 45 vCPU-minutes."]}}